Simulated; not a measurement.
{"formula": "Sr2InTaO6", "space_group": "C2/m", "property": "point defect", "of": {"defect": "F on O's site", "site": ["O", "4i", 0.261, 0, 0.1848]}, "method": {"name": "r²SCAN supercell at one k-point, searched from several starting structures in PBEsol, corrected for its size, and set against HSE06's band edges", "program": "VASP 6.6.1, with our DFT code for the band edges and the permittivity, and pydefect 0.10.1 for the correction", "known_error": "Twenty donors' levels were 0.15 eV from measured ones on average, but the seven deeper than 0.1 eV were 0.4 off and the worst 1.4; formation energies were 0.5 eV off for Schottky and Frenkel pairs, nearly all in halides, and a like calculation of neutral oxygen vacancies was 0.8 eV off."}, "notes": ["The band edges are HSE06's, by our DFT code, 5.7 eV apart. Aligned by the mean electrostatic potential, HSE06's valence-band top lies 0.75 eV below r²SCAN's, and its conduction-band bottom 0.30 eV above r²SCAN's, whose gap is 4.67 eV with the supercell's settings. These values leave out spin–orbit coupling, which narrows the ground state's gap by 0.02 eV. Unless it is said below, a deep level stays put while those edges move, so its depth changes by that edge's shift.", "Only the nearest neighbours are listed, so longer bonds may be left out.", "The remaining notes are on the crystal's structure and ground state.", "In a wide-gap oxide of Ti, V, Nb, Ta, Mo or W, the gap in r²SCAN is typically 0 to 15% below the measured edge of absorption, by our tests."], "caution": "Some of these results are doubtful; see the notes after them.", "values": {"stable_charges": null, "transition_levels": null, "formation_energy_with_fermi_level_at_valence_band_top_eV": null, "formation_energy_with_fermi_level_in_mid_gap_eV": null}, "structure": {"cell": {"a": 9.923, "b": 5.746, "c": 5.785, "beta": 125.39}, "sites": [["Sr", "4i", 0.2495, 0, 0.7412], ["In", "2a", 0, 0, 0], ["Ta", "2d", 0, 0.5, 0.5], ["O", "4i", 0.261, 0, 0.1848], ["O", "8j", 0.0415, 0.2585, 0.3029]], "relaxed_in": "r²SCAN", "starting_structure": "a calculated one from the Materials Project"}, "ground_state": {"method": "r²SCAN", "program": "our DFT code", "energy_above_hull_meV_per_atom": 0, "magnetic_order": "none"}, "notes_on_the_results": {"notes": ["Charges from +1 to −3 were calculated, in a supercell of 60 atoms whose images lie 9.9 Å apart. There, at one mean-value k-point, away from Γ, VASP relaxed 20 defect structures with PBEsol, and then, with r²SCAN, the best at each charge that the defect held. A relaxation stops, often at its first step in the second functional, once it is predicted to gain under 4 meV more in the first or 8 meV in the second, and that gain is counted. One that runs out of steps may have up to 50 meV left. The size correction (after Kumagai and Oba) uses a static permittivity of 18 to 32 by axis. Of two sites it is on the one that is lowest at a charge of +1, by 0.07 eV in PBEsol. Its other charges were started only there, and on another site its levels may differ.", "The defect's levels aren't settled, since at a charge of −2 and −3 the whole cell rearranged. Started from the same rearrangement, the perfect supercell gains nothing that matters in PBEsol, so the rearrangement is the defect's own, and reaches too far for this cell.", "The study goes on without counting those runs of the defect, so none of the numbers below is settled. That leaves no calculated state at a charge of −2 and −3, though one there may be stable. It may lie far lower, so any formation energy below may be far too high, and any charge beyond those that were calculated is a guess. As the Fermi level rises through the gap, the defect's charge goes from +1 to −1. (+1/−1) lies 4.86 eV above the valence-band top and 0.86 eV below the conduction-band bottom. It takes more than one electron at once, but there the charge 0 lies 0.08 eV higher with its electron self-trapped (and its self-interaction taken out), so near that a negative U isn't shown. A missing state could only deepen the donor level.", "At a charge of +1, it has 1 Ta at 2.19 Å, 1 In at 2.22 Å and 2 Sr at 2.51 to 2.90 Å, where O had 1 Ta at 1.99 Å, 1 In at 2.15 Å and 2 Sr at 2.50 to 2.92 Å. At a charge of −1, it has 1 Ta at 2.10 Å, 2 Sr at 2.40 Å and 1 O at 2.43 Å, where O had 1 Ta at 1.99 Å, 1 In at 2.15 Å and 1 Sr at 2.50 Å (of which 1 In is now 2.60 Å away), and lies 1.0 Å off the site, and one O atom has moved 0.9 Å away from the defect's site.", "Formation energy, not settled: 0.27 eV with the Fermi level in mid-gap (−2.59 eV at the valence-band top and 1.40 eV at the conduction-band bottom), under the conditions of growth that favour the defect most, with chemical potentials, counted from the elements at 0 K, of −4.52 eV for F and −3.09 eV for O, in equilibrium with elemental In, solid SrF₂ from the Materials Project, solid InO from Alexandria and solid Sr₂Ta₂O₇ from the Materials Project. Where the energy is below zero, the defect would form until it had moved the Fermi level.", "At a charge of 0 the defect can capture a hole from the valence-band top, which frees 4.94 eV. Its luminescence isn't settled, since its levels aren't, so these numbers are only for information. The atoms then move, by 2.6 amu^½ Å in mass-weighted distance, and give 1.14 eV to phonons, so the emission peaks at 3.80 eV. Of that relaxation, 0.40 eV is the correction for the cell's size, mostly for the ions' polarisation beyond it. The motion and its forces are only those within the cell. By the forces that set off that motion, the phonons' mean energy is 78 meV, and so the Huang–Rhys factor is 15. That makes the band 0.70 eV wide at half its height in the cold, and 0.74 eV at 300 K. The two states' parabolas cross 3.2 eV up, which is the classical barrier to capture without light. Any error in HSE06's gap passes into these energies. This capture is at the level (+1/0), 4.94 eV above the valence-band top and 0.79 eV below the conduction-band bottom. That isn't among the levels above, since the state at a charge of 0 misses being stable by 0.08 eV where it comes nearest. In that state the electron traps itself. 75% of its orbital is on one Ta. The Ta's 5 bonds to O, of 1.87 to 1.97 Å, lengthen by between 0.01 and 0.11 Å, and its bond to F, of 2.19 Å, lengthens by 0.01 Å.", "At a charge of −2 and −3 at least one starting structure didn't settle, or rearranged the whole cell, and is left out.", "These further numbers aren't settled. States at a charge of −2 and −3 aren't counted, since the whole cell rearranged. If they are counted, then by r²SCAN's own states, at +1, 0, −1, −2 and −3, without the trapped one, (+1/−3) lies 0.89 eV below the conduction-band bottom, and the uncounted state at a charge of −2 misses being stable by 0.63 eV.", "Another form of this crystal is 4 meV per atom lower, so this one may be unstable to a distortion that this supercell can't hold."]}, "run_times": {"this_property": ["Our DFT code, r²SCAN single point (10 atoms, 4×4×4 k-mesh): 10 s on 4 vCPUs (AMD EPYC).", "Our DFT code, HSE06 single point with band energies (10 atoms, 48 k-points, bands at 4 k-points): 37 s on 16 vCPUs (AMD EPYC).", "Our DFT code, r²SCAN single point with band energies (10 atoms, 5×5×5 k-mesh, bands at 4 k-points): 11 s on 4 vCPUs (AMD EPYC).", "Our DFT code, r²SCAN DFPT Γ-point phonons, permittivity and Born charges with their ground state (10 atoms, 4×4×4 k-mesh, further k-points of its own for the field's response): 16 s on 16 vCPUs (AMD EPYC).", "pydefect, finite-size charge corrections, 27 runs: 2 to 5 s each on 4 vCPUs, summing to 79 s.", "Its runs, timed or not, include those on the perfect crystal, and any on an element, but not those behind its hull of competing phases."]}}